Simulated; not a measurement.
{"formula": "BaMo3O10", "space_group": "P2_1/c", "property": "point defect", "of": {"defect": "F on O's site", "site": ["O", "4e", 0.4332, 0.6394, 0.9157]}, "method": {"name": "HSE06 supercell at one k-point, with the atoms held where r²SCAN left them after a search in PBEsol, and corrected for its size", "program": "VASP 6.6.1, with our DFT code for the band gap and the permittivities, and pydefect 0.10.1 for the correction"}, "notes": ["Only the nearest neighbours are listed, so longer bonds may be left out.", "In such a compound of Mo, HSE06's gap may be too wide as well as too narrow, and the levels' depths err with it.", "The remaining notes are on the crystal's structure and ground state.", "The gap in r²SCAN is typically 20 to 30% too narrow, by our tests."], "caution": "Some of these results are doubtful; see the notes after them.", "values": {"host_band_gap_eV": 3.76, "stable_charges": [1, 0], "further_charges_may_be_stable": true, "transition_levels": [{"charges": "+1/0", "above_valence_band_eV": null, "below_conduction_band_eV": null}]}, "structure": {"cell": {"a": 7.064, "b": 7.571, "c": 15.137, "beta": 106.35}, "sites": [["Ba", "4e", 0.1779, 0.1278, 0.3165], ["Mo", "4e", 0.2818, 0.137, 0.6002], ["Mo", "4e", 0.3296, 0.6473, 0.6348], ["Mo", "4e", 0.3479, 0.6276, 0.4148], ["O", "4e", 0.1069, 0.1468, 0.6607], ["O", "4e", 0.111, 0.6113, 0.6617], ["O", "4e", 0.1466, 0.1297, 0.4877], ["O", "4e", 0.189, 0.6152, 0.3066], ["O", "4e", 0.1961, 0.6359, 0.4909], ["O", "4e", 0.3439, 0.6128, 0.1195], ["O", "4e", 0.3663, 0.1205, 0.1149], ["O", "4e", 0.4332, 0.6394, 0.9157], ["O", "4e", 0.4318, 0.1128, 0.929], ["O", "4e", 0.4954, 0.135, 0.7577]], "relaxed_in": "r²SCAN", "starting_structure": "a calculated one from the Alexandria database"}, "ground_state": {"method": "r²SCAN", "program": "our DFT code", "energy_above_hull_meV_per_atom": 6, "magnetic_order": "none"}, "notes_on_the_results": {"notes": ["Charges from +1 to −1 were calculated, in a supercell of 112 atoms whose images lie 10.4 Å apart. There, at one mean-value k-point, away from Γ, VASP relaxed twelve defect structures with PBEsol, and then, with r²SCAN, the best at each charge that the defect held. A relaxation stops, often at its first step in the second functional, once it is predicted to gain under 4 meV more in the first or 8 meV in the second, and that gain is counted. One that runs out of steps may have up to 50 meV left. The size correction (after Kumagai and Oba) uses a static permittivity of 10 to 39 by axis. Of three sites it is on the one that is lowest at a charge of +1, by 0.19 and 0.44 eV in PBEsol. Its other charges were started only there, and on another site its levels may differ. Of the ten sites that O has, only three were calculated.", "VASP then ran HSE06 on three of the defect's structures and on the perfect cell, with the atoms held. Those are the states that were stable in r²SCAN or might become so, and the hybrid hasn't tested any other charge. The valence-band top is the perfect cell's highest level, moved by r²SCAN's step from its k-point to the true top, and the gap of 3.8 eV is HSE06's by our DFT code.", "As the Fermi level rises through the gap, the defect's charge goes from +1 to 0. (+1/0) isn't settled: at a charge of 0, the study in r²SCAN, with self-interaction taken out, traps its electron, and the hybrid binds it less than that study does, and by under 0.6 eV if at all, on a structure from that study. It isn't known whether the defect can turn negative.", "Counting from the valence-band top, the study from r²SCAN's energies, in the same gap, has (+1/0) at 3.15 eV. That study's energy at a charge of 0 isn't plain r²SCAN's, whose self-interaction tends to spread a carrier. The trapped electron's energy is taken from its orbital, as calculated in the same structure without that carrier. Not all of that study's levels are settled.", "At a charge of +1, it has 2 Mo at 2.05 to 2.30 Å, 1 O at 2.47 Å and 1 Ba at 2.87 Å, where O had 2 Mo at 1.86 to 2.09 Å, 1 O at 2.43 Å and 1 Ba at 2.84 Å.", "With self-interaction taken out, the study in r²SCAN traps an electron 0.61 eV from the conduction-band bottom, at a charge of 0. Methods can differ by half an eV or more on such a carrier, even on one structure.", "At a charge of −1 the extra electrons spread widely from each of the search's usual starting structures that settled in PBEsol, whose conduction band lies too low. So four distorted starting structures were relaxed again at a k-point where that band lies 0.19 eV higher. None gave a settled structure with those electrons localised in the gap. A DX centre isn't ruled out.", "These further numbers aren't settled. A state at a charge of 0 isn't counted, since a carrier is bound less than in r²SCAN with its self-interaction taken out. If it is counted, then by HSE06's own states, at +1 and 0, (+1/0) lies 0.31 eV below the conduction-band bottom.", "No starting structure put a second electron into the first one's distortion, so a state with two may lie lower than any here, which would deepen its level or add one."], "on_the_method": {"known_error": "Twenty donors' levels were 0.13 eV from measured ones on average, but the eight deeper than 0.1 eV were 0.3 off and the worst 1.2."}}, "run_times": {"this_property": ["Our DFT code, r²SCAN single point (56 atoms, 18 k-points): 12 s on 16 vCPUs (AMD EPYC).", "Our DFT code, HSE06 single point with band energies (56 atoms, 18 k-points, bands at 2 k-points): 11 min on 32 vCPUs (AMD EPYC).", "Our DFT code, r²SCAN single point with band energies (56 atoms, 24 k-points, bands at 4 k-points): 20 s on 16 vCPUs (AMD EPYC).", "Our DFT code, r²SCAN DFPT Γ-point phonons, permittivity and Born charges with their ground state (56 atoms, 24 k-points, further k-points of its own for the field's response): 6.3 min on 16 vCPUs (AMD EPYC).", "pydefect, finite-size charge corrections, 19 runs: 2 to 9 s each on 4 vCPUs, summing to 71 s.", "Its runs, timed or not, include those on the perfect crystal, and the semilocal search for the defect's structures."]}}